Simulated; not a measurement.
{"formula": "Zr5Au4Al", "space_group": "P4/mmm", "property": "magnetic ground state among collinear orders", "method": {"name": "r²SCAN", "program": "dft", "known_error": "On metals with no moment on V to Ni or in an f shell in our tests, it told rightly whether a magnet has a net moment or is an antiferromagnet in 4 of 7, gave moments to 7 of 18 that have no magnetic order, and made weak magnets' moments several times too large. Its competing phases and elements may have used any of our builds. Put on one zero, their energies agreed within 0.13 meV per atom in nine of ten, but about one magnetic run in fifty ended in another state."}, "notes": ["The moments are spins alone, and a site's is that within a sphere whose radius is about 0.4 of its atom's shortest bond.", "A label such as Zr1 counts that element's sites, in the structure's order."], "caution": "Some of these results are doubtful; see the notes after them.", "values": {"magnetic_order": "antiferromagnetic", "kind_of_order_is_decided_in_this_method": false, "net_moment_μB_per_formula_unit": 0.0, "site_moments_μB": {"Zr1": [0.35, -0.35], "Zr2": [0.32, -0.32], "Zr3": [0.07, -0.07]}, "list_of_orders": [{"order": "spins opposed in all of the Zr1–Zr2 pairs at 4.13 Å and none of the Zr2–Zr2 pairs at 12.34 Å", "energy_meV_per_magnetic_atom": -1.4}, {"order": "parallel spins (0.3 μB on only 1/3 of the Zr)", "energy_meV_per_magnetic_atom": 0}, {"order": "another order (0.3 μB on only 1/3 of the Zr)", "energy_meV_per_magnetic_atom": 1.4}]}, "structure": {"cell": {"a": 3.08, "c": 20.521}, "sites": [["Zr", "1a", 0, 0, 0], ["Zr", "2g", 0, 0, 0.2004], ["Zr", "2g", 0, 0, 0.4009], ["Au", "2h", 0.5, 0.5, 0.1], ["Au", "2h", 0.5, 0.5, 0.2997], ["Al", "1d", 0.5, 0.5, 0.5]], "relaxed_in": "r²SCAN", "starting_structure": "a calculated one from the Alexandria database"}, "ground_state": {"method": "r²SCAN", "program": "dft", "energy_above_hull_meV_per_atom": 71}, "notes_on_the_results": {"notes": ["By their coarse meshes of k-points, the list's energies can be several meV off.", "The magnetic order is undecided, since the lowest states are too close to rank with confidence. One of them has a net moment of 0.7 μB per formula unit, and the values are for another. Spins are parallel out to 3.08 Å, and opposed in all of the Zr1–Zr2 pairs at 4.11 Å and in none of the Zr1–Zr1 pairs at 4.36 Å. The spins form alternating (001) layers, 4.1 to 12.3 Å apart. DFT often gives a metal weak moments that the real one lacks, so this one's may not be real.", "This is the lowest state found from seven collinear starts. The list's distances and energies, per magnetic atom, are from rougher runs with fewer k-points, on the structure relaxed from parallel spins. The order that ends lowest has all of Zr1–Zr2 at 4.13 Å and all of Zr2–Zr2 at 12.34 Å opposed. With the two compared states relaxed and with the full k-points, this state lies 1.2 meV per magnetic atom below parallel spins. The list leaves out the state without moments, which lies at +7.0. The atoms that count as magnetic here are 3/5 of the Zr.", "Its bands and formation energy have no values with spin–orbit coupling, since the further runs for that didn't find the crystal's magnetic state again.", "The sizes of their spin moments in μB with the coupling, and in brackets without it, are: Zr 0.02 to 0.28 (0.02 to 0.26)."]}}